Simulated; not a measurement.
{"formula": "Mg2Rh5AlB2", "space_group": "P4/mbm", "property": "relaxed structure and formation energy", "method": {"name": "r²SCAN", "program": "dft", "known_error": "On alloys and other crystals with few anions or none in our tests, it missed measured formation enthalpies by 0.05 eV per atom and volumes by 1.5% on average. Its competing phases and elements may have used one too. Put on one zero, their energies agreed within 0.13 meV per atom in nine of ten, but about one magnetic run in fifty ended in another state."}, "notes": ["A learned potential took the relaxation's first steps, and DFT finished it. No distortion of lower symmetry was looked for, except any that an order of spins or orbitals brings, so the crystal may be unstable against one.", "The hull is built from a list of measured and predicted phases of these elements, in the same method. Most of those were relaxed by a learned potential and then loosely by DFT, which in a few left the potential's cell as it was.", "In our tests the cohesive energies of 22 transition metals missed by 0.4 eV per atom on average, and a compound carries its elements' errors in proportion.", "The states at the Fermi level are averaged over about 0.1 eV.", "A label such as Rh1 counts that element's sites, in the structure's order.", "The formation energy is relative to hcp Mg, fcc Rh, fcc Al and α-rhombohedral B.", "Our list of phases has no other structure of this formula, so none was compared."], "structure": {"cell": {"a": 9.324, "c": 2.907}, "sites": [["Mg", "4g", 0.1762, 0.6762, 0], ["Rh", "2c", 0, 0.5, 0.5], ["Rh", "8j", 0.0708, 0.2149, 0.5], ["Al", "2a", 0, 0, 0], ["B", "4g", 0.3739, 0.8739, 0]], "relaxed_in": "r²SCAN", "before_relaxation": {"source": "a calculated one from the Materials Cloud three-dimensional crystals database, as copied in the data set Massive Atomic Diversity", "space_group": "P4/mbm", "cell": {"a": 9.292, "c": 2.892}, "sites": [["Mg", "4g", 0.1761, 0.6761, 0], ["Rh", "2c", 0, 0.5, 0.5], ["Rh", "8j", 0.0706, 0.2148, 0.5], ["Al", "2a", 0, 0, 0], ["B", "4g", 0.3742, 0.8742, 0]]}}, "values": {"formation_energy_eV_per_atom": -0.759, "energy_above_hull_meV_per_atom": 0, "cohesive_energy_eV_per_atom": 5.42, "band_gap_eV": 0.0, "states_at_fermi_level_per_eV_per_atom": 0.25, "unenhanced_sommerfeld_coefficient_mJ_per_K2_per_mol_of_atoms": 0.59, "density_g_per_cm3": 8.04, "volume_Å3_per_atom": 12.64, "magnetic_order": "none", "dimensions_of_bonding": 3, "is_polar": false, "nearest_neighbours_Å": {"Rh–B": 2.14, "Rh–Al": 2.56, "Mg–B": 2.61}, "neighbours": {"Mg": "3 B (1 at 2.61 and 2 at 2.86 Å), 10 Rh (2 at 2.74, 4 at 2.79 and 4 at 2.91 Å) and 2 Mg at 2.91 Å", "Rh1": "4 B at 2.21 Å, 6 Rh (4 at 2.74 and 2 at 2.91 Å) and 4 Mg at 2.74 Å", "Rh2": "2 B at 2.14 Å (86° apart), 2 Al at 2.56 Å, 6 Rh at 2.74 to 2.98 Å and 4 Mg (2 at 2.79 and 2 at 2.91 Å)", "Al": "8 Rh at 2.56 Å and 2 Al at 2.91 Å", "B": "6 Rh (4 at 2.14 and 2 at 2.21 Å) and 3 Mg (1 at 2.61 and 2 at 2.86 Å)"}, "shortest_distances_of_other_pairs_Å": {"Mg–Al": 3.44}, "lowest_mixture_of_other_formulas": [{"formula": "Mg2Rh5B3", "space_group": "P4/mbm", "share_of_atoms": 0.48, "formation_energy_eV_per_atom": -0.557, "structure_is_by_analogy": true}, {"formula": "Mg3Rh5B2", "space_group": "P4/mbm", "share_of_atoms": 0.28, "formation_energy_eV_per_atom": -0.598, "structure_is_from": "the Materials Project"}, {"formula": "MgRh6Al5", "space_group": "Immm", "share_of_atoms": 0.24, "formation_energy_eV_per_atom": -1.107, "structure_is_from": "Alexandria"}], "energy_above_that_mixture_meV_per_atom": -58}, "notes_on_the_results": {"notes": ["The relaxed crystal is itself among the listed phases, one from Alexandria.", "No lower state came from starting with parallel spins.", "Its electrons could fill whole bands, but these overlap the next by at least 1.42 eV."]}, "run_times": {"relaxation_and_ground_state": ["The learned potential PET-MAD, first guess at the structure, which DFT may not use (20 atoms): 7 s on 4 vCPUs (AMD EPYC).", "r²SCAN single point, 4 runs (20 atoms): from 10 s (126 k-points, light settings) to 24 s (40 k-points, spin-polarised) on 4 vCPUs, summing to 72 s.", "r²SCAN single point (20 atoms, 352 k-points): 10 s on 16 vCPUs (AMD EPYC).", "r²SCAN relaxation (20 atoms, 144 k-points, 5 steps): 11 s on 16 vCPUs (AMD EPYC).", "r²SCAN single point with band energies (20 atoms, 162 k-points, bands at 120 k-points): 16 s on 16 vCPUs (AMD EPYC).", "Together these used 15 vCPU-minutes."]}}